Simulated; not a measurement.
{"formula": "Li3Ho2BiSe6", "space_group": "C2/m", "property": "orbital make-up of the electronic states", "method": {"name": "r²SCAN, with Löwdin's projections of the states", "program": "our DFT code", "known_error": "In our tests on 61 crystals, our DFT code and VASP agreed within 0.05 eV on a centre and 1 point on a share nine times in ten, but another choice of orbitals often changes a share by 10 to 60% of itself, and typically moves a centre by 0.1 eV, or by 0.3 for an early metal's d and 0.7 for a metal's p."}, "notes": ["Our DFT code projects the states on free atoms' orbitals, made orthogonal by Löwdin's method, and our own script averages over energy, so counts and shares are approximate.", "A shell's centre is the mean energy of the middle 80% of its filled states, over all its element's atoms, and its marks are the means around their 10% and 90% points. Its count includes its share of the bonds, so a formally empty shell has one too.", "Energies are from the valence-band top, and states are counted down to −17 eV. A shell may have gaps between its marks, so its centre is a mean and needn't be a level. Weight in a distant band can pull a mark far out, and the centre too.", "The shares of the highest filled and the lowest empty state are means over any states that are degenerate with them. Those within 0.3 eV can differ, since a flatter band nearby can outweigh that state.", "The rest of the states lies in shells that aren't named, such as most elements' outer s, or in no orbital, as between the atoms. Most metals' empty p shells aren't projected on, so their neighbours' counts and shares take in part of that weight.", "The d shell of Ho is wide enough to take in part of the neighbours' states, so its weight in the filled states can be too high.", "These states are calculated without spin–orbit coupling, which would split Bi 6p and Se 4p.", "The remaining notes are on the crystal's structure and ground state.", "Ho is calculated as trivalent, with its 4f electrons held in the core, so their moment and levels are left out. Its PAW file is pslibrary's, regenerated with an added f projector that was set by agreement with VASP.", "Without spin–orbit coupling, the gap in r²SCAN of a compound of Pb, Bi or Po can be far wider than the real one, as it is in PbTe and Bi₂Te₃.", "With spin–orbit coupling a gap in r²SCAN is usually too narrow, so it needn't be nearer the real one than the gap without.", "The ground state's values with spin–orbit coupling are our DFT code's without it, plus the changes that VASP finds in r²SCAN, since our DFT code can't add it with our PAW files that hold 4f electrons in the core."], "caution": "The crystal's structure or ground state is in some doubt; see the notes after the results.", "structure": {"cell": {"a": 7.05, "b": 12.217, "c": 6.926, "beta": 109.86}, "sites": [["Li", "2a", 0, 0, 0], ["Li", "4g", 0, 0.3397, 0], ["Ho", "4h", 0, 0.1673, 0.5], ["Bi", "2d", 0, 0.5, 0.5], ["Se", "4i", 0.2433, 0, 0.7539], ["Se", "8j", 0.2449, 0.1705, 0.2466]], "relaxed_in": "r²SCAN", "starting_structure": "a calculated one from the Alexandria database"}, "values": {"filled_shells": {"Ho 5d": {"electrons_per_atom": 1.8, "centre_eV": null, "lower_mark_eV": null, "upper_mark_eV": -1.0}, "Bi 6s": {"electrons_per_atom": 2.0, "centre_eV": -9.76, "lower_mark_eV": -13.1, "upper_mark_eV": -2.3}, "Bi 6p": {"electrons_per_atom": 2.2, "centre_eV": null, "lower_mark_eV": null, "upper_mark_eV": -1.9}, "Se 4p": {"electrons_per_atom": 4.8, "centre_eV": -1.82, "lower_mark_eV": -3.5, "upper_mark_eV": -0.6}}, "shares_within_0.3_eV_of_the_valence_band_top_percent": {"Se 4p": 85, "Bi 6s": 8, "Ho 5d": 5, "the rest": 2}, "shares_within_0.3_eV_of_the_conduction_band_bottom_percent": {"Ho 5d": 66, "Se 4p": 11, "Bi 6p": 9, "the rest": 14}, "shares_of_the_highest_filled_state_percent": {"Se 4p": 79, "Bi 6s": 11, "Ho 5d": 8, "the rest": 2}, "shares_of_the_lowest_empty_state_percent": {"Ho 5d": 77, "Se 4p": 9, "the rest": 14}}, "ground_state": {"method": "r²SCAN", "program": "our DFT code", "energy_above_hull_meV_per_atom": 5, "magnetic_order_without_4f_moments": "none"}, "notes_on_the_results": {"notes": ["Part of Ho 5d lies far down, among the s bands, which pull its lower mark down to −11.7 eV, and can pull its centre too, which comes out at −3.09 eV, so neither is given as a value.", "Part of Bi 6p lies far down, among the s bands, which pull its lower mark down to −10.7 eV, and can pull its centre too, which comes out at −3.91 eV, so neither is given as a value.", "The remaining notes are on the crystal's structure and ground state.", "The ground state's band edges weren't searched for again with spin–orbit coupling, so its gap with that may be too wide."]}, "run_times": {"this_property": ["Our DFT code, r²SCAN single point with density of states (12 atoms, 100 k-points, 900-point k-mesh for the density of states): 48 s on 16 vCPUs (Intel Xeon)."]}}